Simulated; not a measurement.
{"formula": "Ti3RhPdIn3", "space_group": "P-6", "property": "Bader charges", "method": {"name": "r²SCAN, with Bader's analysis of the density", "program": "our DFT code", "known_error": "In our tests on over 100 crystals, our DFT code's and VASP's mean charges of an element differed by 0.01 e in the median, and by about 0.3 e at most, in perchlorates, where our DFT code's match a calculation with all the electrons."}, "notes": ["A Bader charge is not an oxidation state: in a salt it's usually smaller, and in an alloy it also counts how the atoms share the space.", "Our own script averages the atoms' charges, and gives any maximum of the density on a bond between two like atoms of a non-metal or metalloid to those atoms.", "Electrons between the atoms, as in an electride, count as an atom's unless the density has a maximum there."], "structure": {"cell": {"a": 7.287, "c": 3.115}, "sites": [["Ti", "3j", 0.0727, 0.3172, 0], ["Rh", "1b", 0, 0, 0.5], ["Pd", "1d", "1/3", "2/3", 0.5], ["In", "3k", 0.4321, 0.3405, 0.5]], "relaxed_in": "r²SCAN", "starting_structure": "a calculated one from the Open Quantum Materials Database"}, "values": {"mean_charges_e": {"Ti": 1.34, "Rh": -1.65, "Pd": -1.36, "In": -0.34}, "mean_basin_volumes_Å3": {"Ti": 11.2, "Rh": 21.4, "Pd": 21.6, "In": 22.2}}, "ground_state": {"method": "r²SCAN", "program": "our DFT code", "energy_above_hull_meV_per_atom": 11, "magnetic_order": "none"}, "run_times": {"this_property": ["Our DFT code, r²SCAN single point with Bader charges (8 atoms, 784 k-points): 30 s on 4 vCPUs (AMD EPYC)."]}}